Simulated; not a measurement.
{"title": "The resistivity that dilute C adds to PtAl", "method": "Plane-wave PAW DFT in our DFT code, at 570 eV with a Fermi–Dirac smearing of 0.1 eV. In a small cell of 64 sites, r²SCAN relaxed each defect from one or more shaken starts with no symmetry, and the lowest end was searched for lower electronic and magnetic states in each functional but LAK, which is run without spin, and only where r²SCAN finds no moment. A moment that gains under 0.01 eV is dropped. That form, and up to two within 0.2 eV of it, were then relaxed with their symmetry held in a large cell of 216 sites at the crystal's own lattice, which chose between them. The resistivity is that of a lone defect in the infinite metal, to all orders in the large cell's self-consistent potential (on 3×3×3 k-points), and is averaged over its equivalent sites and orientations. One at.% is one defect for each 100 of the crystal's atoms. PBEsol, RPBE and LAK take the same structure, scaled to their own volume of the crystal. It's the cold, dilute limit, with no phonons, clusters or Kondo effect, and with no spin–orbit coupling unless that is named.", "our tests": "In our r²SCAN tests on about ten symmetric defects in six good metals, a denser mesh or a smearing of 0.04 eV changed the resistivity by at most 2%, and a cell of half the size by at most 4% (or 5% for one very weak scatterer). On 28 impurities' places, about twice as many fresh starts of the same kinds found nothing lower by more than about 0.01 eV, but other kinds of start often did. The functionals' spread is no bound on the error. Every guest between the sites also had a separate search, which began with it in a host atom's place. That found a lower form for about one in twelve, all in compounds, and their records give that form or tell of it. About half of all the guests between the sites also had a wider search in VASP, which led to a form lower than ours for about 4% of them, so some of the rest probably have one too. Where H, B, C, N, O, F, P, S, Cl or Ar stands for a host atom, it was also searched from farther off that site. That found a lower form or pair at about one site in five, as their records say. Other guests had that search only in a few roomy hosts. About 600 of the searched sites also had a wider search in VASP, which led to a still lower form or pair at about 4% of them, so some of the rest probably have one too.", "lab check": "This method passed its lab check on elemental metals. The main method differed from the measured residual resistivities of 67 solutes and vacancies, in 12 elemental metals, by 30% on average, where our limit for passing is 35%. The 6 vacancies were off by a factor of 1.6 on average (5 too high), and the 12 solutes in cobalt by a factor of 1.6 on average (11 too low). The worst was a magnetic solute, too low by a factor of 4.9 in r²SCAN, but within a quarter in three other functionals. The main method differed from 6 less certain values, among them Ru's only two, by a factor of 2.3 on average. We found no measurement for Rh, Ir or a compound.", "host": {"formula": "PtAl", "structure": "B20", "space group": "P2_13 (198)", "a, b and c in r²SCAN, Å": [4.88, 4.88, 4.88]}, "defects": [{"defect": "C between the sites", "the added resistivity in the dilute limit, in µΩ·cm per at.%, as a mean over directions": {"r²SCAN": 148.0, "PBEsol": 144.0, "RPBE": 87.2, "LAK": 155.0}, "the methods' range, as % of their mean": 51, "that resistivity from the small cell, in r²SCAN": {"relaxed": 150.0, "relaxed, with spin–orbit coupling": 156.0}, "the relaxed defect, in r²SCAN": {"nearest atoms' distances from it, Å (and those of their sites in the perfect crystal)": ["3 Al at 2.07 (1.99)", "3 Pt at 2.09 (2.00)"], "largest move of a host atom, Å": 0.17, "swelling of the crystal at a fixed number of sites, Å³, from the stress": 9.5, "Bader charge, e": -1.62, "host atoms' median Bader charges, e": {"Al": 2.21, "Pt": -2.22}}, "search": {"starts": 7, "of which ended in this form": 5, "next lowest ends, in r²SCAN": [{"eV higher, in the large cell": 0.22, "nearest atoms": {"Al": 2, "Pt": 3}, "shortest distance, Å": 1.88}]}, "doubts": ["Some of these results are doubtful; see the notes after them."], "notes_on_the_results": {"doubts": ["Defects add very much in this crystal, as they do in semimetals. The value is only the slope at vanishing concentration, with the pure, cold crystal's Fermi level. A whole at.% would shift and blur the bands, and may add far less, as it may at room temperature.", "Its r²SCAN energy of formation is about 0.3 eV lower than in the small cell, and so may not have converged.", "In r²SCAN, PBEsol and LAK the program warns that the defect's disturbance fills the supercell."]}}, {"defect": "C bound to a vacancy on the Al site", "the added resistivity in the dilute limit, in µΩ·cm per at.%, as a mean over directions": {"r²SCAN": 47.6, "PBEsol": 45.0, "RPBE": 56.6, "LAK": 51.6}, "the methods' range, as % of their mean": 23, "that resistivity from the small cell, in r²SCAN": {"relaxed": 42.9, "with the host's atoms left on their sites": 44.6, "relaxed, with spin–orbit coupling": 60.8}, "the relaxed defect, in r²SCAN": {"nearest atoms' distances from it, Å (and those of their sites in the perfect crystal)": ["1 Pt at 2.00 (2.26)", "1 Pt at 2.02 (1.92)", "1 Pt at 2.02 (2.12)", "1 Al at 2.17 (1.96)"], "largest move of a host atom, Å": 0.27, "distance from the site's middle, Å": 1.12, "swelling of the crystal at a fixed number of sites, Å³, from the stress": 0.8, "Bader charge, e": -0.67, "host atoms' median Bader charges, e": {"Al": 2.21, "Pt": -2.21}}, "search": {"starts": 10, "of which ended in this form": 2, "next lowest ends, in r²SCAN": [{"eV higher, in the large cell": 0.06, "nearest atoms": {"Pt": 3, "Al": 2}, "shortest distance, Å": 2.05}, {"eV higher, in the small cell": 0.3, "nearest atoms": {"Pt": 3}, "shortest distance, Å": 2.1}, {"eV higher, in the small cell": 0.59, "nearest atoms": {"Pt": 4, "Al": 1}, "shortest distance, Å": 1.97}]}, "doubts": ["Some of these results are doubtful; see the notes after them."], "notes_on_the_results": {"doubts": ["Defects add very much in this crystal, as they do in semimetals. The value is only the slope at vanishing concentration, with the pure, cold crystal's Fermi level. A whole at.% would shift and blur the bands, and may add far less, as it may at room temperature.", "Spin–orbit coupling, which these values lack, raises the small cell's by 42%."]}}, {"defect": "C bound to a vacancy on the Pt site", "the added resistivity in the dilute limit, in µΩ·cm per at.%, as a mean over directions": {"r²SCAN": 159.0, "PBEsol": 159.0, "RPBE": 121.0, "LAK": 165.0}, "the methods' range, as % of their mean": 29, "that resistivity from the small cell, in r²SCAN": {"relaxed": 158.0, "with the host's atoms left on their sites": 193.0, "relaxed, with spin–orbit coupling": 167.0}, "the relaxed defect, in r²SCAN": {"nearest atoms' distances from it, Å (and those of their sites in the perfect crystal)": ["1 Al at 2.05 (2.09)", "1 Pt at 2.11 (1.87)", "1 Al at 2.16 (2.24)", "1 Al at 2.23 (2.38)", "1 Pt at 2.34 (2.48)", "1 Al at 2.51 (2.65)"], "largest move of a host atom, Å": 0.26, "distance from the site's middle, Å": 1.19, "swelling of the crystal at a fixed number of sites, Å³, from the stress": -1.4, "Bader charge, e": -1.81, "host atoms' median Bader charges, e": {"Al": 2.21, "Pt": -2.21}}, "search": {"starts": 7, "of which ended in this form": 5, "next lowest ends, in r²SCAN": [{"eV higher, in the small cell": 0.39, "nearest atoms": {"Al": 4, "Pt": 2}, "shortest distance, Å": 2.03}, {"eV higher, in the small cell": 0.85, "nearest atoms": {"Al": 4, "Pt": 1}, "shortest distance, Å": 2.01}]}, "doubts": ["Some of these results are doubtful; see the notes after them."], "notes_on_the_results": {"doubts": ["Defects add very much in this crystal, as they do in semimetals. The value is only the slope at vanishing concentration, with the pure, cold crystal's Fermi level. A whole at.% would shift and blur the bands, and may add far less, as it may at room temperature."]}}], "where it sits": {"about": "Each place's energy over the lowest one's, in eV, with any host atom that it replaces returned to the crystal. Vibrations are left out, and this doesn't say how much dissolves. The energies depend on the host's chemical potentials, and are given at the two outer bounds, where one of its own point defects costs nothing. A compound that forms a second phase first can stop an eV or more short of either. A functional is left out if those defects lack it, or if in it they would form by themselves. A place that is lowest at both bounds is lowest at any composition, and otherwise these don't settle it. From the small cell to the large one, the difference between the host's two chemical potentials moves in r²SCAN by about 0.3 eV at the bound that is rich in Al, so these energies may not have converged.", "at the bound that is rich in Pt": {"between the sites": {"r²SCAN": 0.34, "PBEsol": 0.15, "RPBE": 0.21}, "bound to a vacancy on the Al site": {"r²SCAN": 0.0, "PBEsol": 0.0, "RPBE": 0.0}, "bound to a vacancy on the Pt site": {"r²SCAN": 1.93, "PBEsol": 1.78, "RPBE": 1.71}}, "at the bound that is rich in Al": {"between the sites": {"r²SCAN": 0.38, "PBEsol": 0.28, "RPBE": 0.27}, "bound to a vacancy on the Al site": {"r²SCAN": 2.02, "PBEsol": 2.03, "RPBE": 1.83}, "bound to a vacancy on the Pt site": {"r²SCAN": 0.0, "PBEsol": 0.0, "RPBE": 0.0}}, "halfway between those": {"between the sites": {"r²SCAN": 0.0, "PBEsol": 0.0, "RPBE": 0.0}, "bound to a vacancy on the Al site": {"r²SCAN": 0.65, "PBEsol": 0.8, "RPBE": 0.67}, "bound to a vacancy on the Pt site": {"r²SCAN": 0.61, "PBEsol": 0.68, "RPBE": 0.61}}}, "series": ["The resistivity of C between the sites in conductors for wiring (those whose own defects typically add over 60 µΩ·cm per at.%)", "The resistivity of foreign atoms between the sites of PtAl", "The resistivity of C in place of an atom in conductors for wiring (those whose own defects typically add over 60 µΩ·cm per at.%)", "The resistivity of foreign atoms on the Al site of PtAl", "The resistivity of foreign atoms on the Pt site of PtAl"], "structures, in r²SCAN": {"crystal": {"primitive vectors, Å": [[4.8798, 0.0, 0.0], [0.0, 4.8798, 0.0], [0.0, 0.0, 4.8798]], "atoms, Å": ["Al 4.1192 4.1192 4.1192", "Al 3.2006 0.7606 1.6793", "Al 1.6793 3.2006 0.7606", "Al 0.7606 1.6793 3.2006", "Pt 0.756 0.756 0.756", "Pt 1.684 4.1239 3.1959", "Pt 3.1959 1.684 4.1239", "Pt 4.1239 3.1959 1.684"], "supercell, in primitive vectors": [[3, 0, 0], [0, 3, 0], [0, 0, 3]]}, "C between the sites": {"place in the crystal, Å": [-0.003, 0.003, 2.443], "nearest atoms, from there": ["C 0 0 0", "Al 0.707 1.742 0.863", "Al -1.742 0.863 -0.707", "Al -0.863 -0.707 1.742", "Pt 0.877 0.757 -1.741", "Pt 1.741 -0.877 0.757", "Pt -0.757 -1.741 -0.877", "Al 1.747 -1.747 -1.747", "Pt -1.778 1.778 1.778", "Pt 0.759 0.745 3.231", "Pt -0.745 3.231 -0.759", "Pt -3.231 -0.759 0.745", "Al 3.268 0.755 -0.761", "Al 0.761 -3.268 0.755", "Al -0.755 -0.761 -3.268", "Pt 3.179 1.66 1.665", "Pt -1.66 1.665 -3.179", "Pt -1.665 -3.179 1.66", "Al 1.707 3.226 -1.69", "Al 1.69 -1.707 3.226", "Al -3.226 -1.69 -1.707", "Pt 1.671 4.118 0.752", "Pt -4.118 0.752 -1.671", "Pt -0.752 -1.671 4.118"]}, "C bound to a vacancy on the Al site": {"place in the crystal, Å": [4.119, 4.119, 4.119], "nearest atoms, from there": ["C -0.799 -0.589 0.511", "Pt -2.22 0.003 -0.761", "Pt -0.025 -0.853 2.36", "Pt 1.495 1.521 1.486", "Pt 0.029 -0.923 -2.466", "Pt 2.505 0.031 -0.942", "Pt -0.928 -2.517 -0.075", "Pt -0.916 2.529 0.037", "Al 1.502 2.395 -0.903", "Al -0.878 1.518 -2.402", "Al 2.434 -0.88 1.467", "Al 1.546 -2.4 -0.944", "Al -0.936 1.559 2.428", "Al -2.593 -0.958 1.67", "Pt 1.5 -3.343 1.496", "Pt 1.522 1.509 -3.354", "Pt -3.39 1.525 1.531", "Al -2.405 -0.915 -3.336", "Al -3.33 2.443 -0.901", "Al 2.456 -0.915 -3.353", "Al -0.914 -3.392 2.455", "Al -3.384 -2.476 -0.926", "Al -0.895 -3.383 -2.496", "Pt 2.418 0.004 3.926", "Pt 0.017 3.957 -2.436", "Pt 3.964 -2.436 -0.004"]}, "C bound to a vacancy on the Pt site": {"place in the crystal, Å": [0.756, 0.756, 0.756], "nearest atoms, from there": ["C 0.141 -0.591 1.017", "Al 2.293 -0.03 0.852", "Al -2.288 0.041 0.879", "Al 0.917 -2.292 -0.065", "Al -1.465 -1.437 -1.524", "Al -0.034 0.894 2.417", "Al -0.029 0.893 -2.427", "Al 0.891 2.527 -0.039", "Pt -1.41 -2.341 0.929", "Pt 2.365 0.953 -1.503", "Pt -2.399 0.937 -1.486", "Pt 0.923 -1.472 -2.459", "Pt -1.5 2.481 0.906", "Pt 1.004 -1.714 2.583", "Al 3.343 -1.491 -1.528", "Al -1.513 3.37 -1.528", "Al -1.533 -1.533 3.428", "Pt 3.316 2.394 0.906", "Pt 2.407 0.884 3.319", "Pt 3.327 -2.421 0.91", "Pt 0.906 3.336 2.416", "Pt -2.432 0.924 3.344", "Pt 0.915 3.37 -2.464", "Al -3.919 -2.409 0.011", "Al 0.008 -3.935 -2.439", "Al -2.438 0.018 -3.961"]}}, "run_times": ["r²SCAN relaxation of the perfect crystal in our DFT code (8 atoms): 20 s on 8 vCPUs (Intel Xeon).", "r²SCAN relaxations from several starts, without symmetry, in our DFT code, 3 runs (64 to 65 atoms): 1,239 to 2,597 s each on 16 vCPUs (AMD EPYC 9755, Intel Xeon 6975P-C).", "r²SCAN relaxation in our DFT code (217 atoms): 610 s on 16 vCPUs (Intel Xeon 6975P-C).", "r²SCAN relaxation in our DFT code, in which at least one calculation stopped for want of memory, 4 runs: 368 to 1,244 s each on 16 vCPUs (AMD EPYC, Intel Xeon, Intel Xeon 6975P-C).", "r²SCAN relaxation in our DFT code, 4 runs (216 to 217 atoms): 32 to 49 s each on one H100.", "r²SCAN search for lower electronic states in our DFT code, 3 runs (64 to 65 atoms): 272 to 487 s each on 16 vCPUs (AMD EPYC, Intel Xeon 6975P-C).", "PBEsol stresses of the perfect crystal, for its volume, in our DFT code (8 atoms): 42 s on 8 vCPUs (AMD EPYC).", "PBEsol search for lower electronic states in our DFT code, 3 runs (64 to 65 atoms): 265 to 403 s each on 16 vCPUs (AMD EPYC 9755, Intel Xeon, Intel Xeon 6975P-C).", "RPBE stresses of the perfect crystal, for its volume, in our DFT code (8 atoms): 42 s on 8 vCPUs (AMD EPYC).", "RPBE search for lower electronic states in our DFT code, 3 runs (64 to 65 atoms): 196 to 731 s each on 16 vCPUs (AMD EPYC 9755, Intel Xeon 6975P-C, Intel Xeon Platinum 8488C).", "r²SCAN residual resistivity in our DFT code, 7 runs (64 to 217 atoms): 245 to 2,272 s each on 16 vCPUs (AMD EPYC 9755, AMD EPYC 9R45, Intel Xeon, Intel Xeon 6975P-C, Intel Xeon Platinum 8488C).", "PBEsol residual resistivity in our DFT code, 2 runs (216 to 217 atoms): 919 to 2,141 s each on 16 vCPUs (AMD EPYC, Intel Xeon).", "RPBE residual resistivity in our DFT code (217 atoms): 699 s on 16 vCPUs (Intel Xeon).", "LAK stresses of the perfect crystal, for its volume, in our DFT code (8 atoms): 61 s on 8 vCPUs (AMD EPYC).", "LAK residual resistivity in our DFT code (217 atoms): 878 s on 16 vCPUs (Intel Xeon 6975P-C).", "r²SCAN+SOC residual resistivity in our DFT code (65 atoms): 514 s on 16 vCPUs (AMD EPYC).", "r²SCAN single point on the perfect supercell in our DFT code, 2 runs (64 to 216 atoms): 20 to 72 s each on 16 vCPUs (AMD EPYC).", "PBEsol single point on the perfect supercell in our DFT code (216 atoms): 52 s on 16 vCPUs (AMD EPYC).", "RPBE single point on the perfect supercell in our DFT code (216 atoms): 52 s on 16 vCPUs (AMD EPYC).", "r²SCAN stresses of the perfect crystal, for its volume, in our DFT code (8 atoms): 42 s on 8 vCPUs (AMD EPYC).", "RPBE residual resistivity in our DFT code, in which at least one calculation stopped for want of memory, 2 runs: 387 to 601 s each on 16 vCPUs (AMD EPYC 9R45, Intel Xeon 6975P-C).", "RPBE residual resistivity in our DFT code, 2 runs (216 atoms): 32 to 40 s each on one H100.", "LAK residual resistivity in our DFT code, in which at least one calculation stopped for want of memory, 2 runs: 297 to 485 s each on 16 vCPUs (AMD EPYC, Intel Xeon).", "LAK residual resistivity in our DFT code, 2 runs (216 atoms): 44 to 52 s each on one H100.", "r²SCAN+SOC residual resistivity in our DFT code, in which at least one calculation stopped for want of memory, 2 runs: 84 to 139 s each on 16 vCPUs (AMD EPYC, Intel Xeon).", "r²SCAN+SOC residual resistivity in our DFT code, 2 runs (64 atoms): 63 to 87 s each on one H100.", "r²SCAN residual resistivity in our DFT code, in which at least one calculation stopped for want of memory: 1,089 s on 16 vCPUs (AMD EPYC 9755).", "r²SCAN residual resistivity in our DFT code (216 atoms): 47 s on one H100.", "PBEsol residual resistivity in our DFT code, in which at least one calculation stopped for want of memory: 979 s on 16 vCPUs (Intel Xeon).", "PBEsol residual resistivity in our DFT code (216 atoms): 37 s on one H100."]}